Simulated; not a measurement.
{"formula": "Mg3Cu3Ga8", "space_group": "Immm", "property": "relaxed structure and formation energy", "method": {"name": "r²SCAN", "program": "dft", "known_error": "On alloys and other crystals with few anions or none in our tests, it missed measured formation enthalpies by 0.05 eV per atom and volumes by 1.5% on average. Its competing phases and elements may have used any of our builds. Put on one zero, their energies agreed within 0.13 meV per atom in nine of ten, but about one magnetic run in fifty ended in another state."}, "notes": ["The hull is built from a list of measured and predicted phases of these elements, in the same method. Most of those were relaxed by a learned potential and then loosely by DFT, which in a few left the potential's cell as it was.", "In our tests the cohesive energies of 22 transition metals missed by 0.4 eV per atom on average, and a compound carries its elements' errors in proportion.", "The states at the Fermi level are averaged over about 0.1 eV.", "A label such as Mg1 counts that element's sites, in the structure's order.", "The formation energy is relative to hcp Mg, fcc Cu and α-Ga.", "Our list of phases has no other structure of this formula, so none was compared."], "structure": {"cell": {"a": 4.031, "b": 9.701, "c": 11.658}, "sites": [["Mg", "2a", 0, 0, 0], ["Mg", "4i", 0, 0, 0.311], ["Cu", "2d", 0.5, 0, 0.5], ["Cu", "4h", 0, 0.1764, 0.5], ["Ga", "8l", 0, 0.2937, 0.1311], ["Ga", "8l", 0, 0.3696, 0.3476]], "relaxed_in": "r²SCAN", "before_relaxation": {"source": "a calculated one from the Alexandria database", "space_group": "Immm", "cell": {"a": 4.335, "b": 9.393, "c": 11.704}, "sites": [["Mg", "2a", 0, 0, 0], ["Mg", "4i", 0, 0, 0.2959], ["Cu", "2d", 0.5, 0, 0.5], ["Cu", "4h", 0, 0.1516, 0.5], ["Ga", "8l", 0, 0.2922, 0.1322], ["Ga", "8l", 0, 0.3624, 0.355]]}}, "values": {"formation_energy_eV_per_atom": -0.132, "energy_above_hull_meV_per_atom": 31, "cohesive_energy_eV_per_atom": 2.95, "band_gap_eV": 0.0, "states_at_fermi_level_per_eV_per_atom": 0.2, "unenhanced_sommerfeld_coefficient_mJ_per_K2_per_mol_of_atoms": 0.48, "density_g_per_cm3": 5.98, "volume_Å3_per_atom": 16.28, "magnetic_order": "none", "dimensions_of_bonding": 3, "is_polar": false, "nearest_neighbours_Å": {"Cu–Ga": 2.52, "Ga–Ga": 2.53, "Mg–Cu": 2.79, "Mg–Ga": 2.92}, "neighbours": {"Mg1": "12 Ga (8 at 2.97 and 4 at 3.23 Å)", "Mg2": "4 Cu (2 at 2.79 and 2 at 2.99 Å) and 8 Ga (4 at 2.92 and 4 at 3.01 Å)", "Cu1": "4 Ga at 2.52 Å, 4 Cu at 2.64 Å and 4 Mg at 2.99 Å", "Cu2": "6 Ga (4 at 2.55 and 2 at 2.58 Å), 2 Cu at 2.64 Å and 2 Mg at 2.79 Å", "Ga1": "3 Cu (1 at 2.52 and 2 at 2.55 Å), 3 Ga (2 at 2.58 and 1 at 2.63 Å) and 3 Mg (2 at 2.92 and 1 at 3.23 Å) [1 more Ga at 3.06 Å]", "Ga2": "4 Ga (1 at 2.53, 2 at 2.58 and 1 at 2.63 Å), 1 Cu at 2.58 Å and 4 Mg (2 at 2.97 and 2 at 3.01 Å)"}, "shortest_distances_of_other_pairs_Å": {"Mg–Mg": 3.63}, "lowest_mixture_of_other_formulas": [{"formula": "MgCuGa2", "space_group": "Cmcm", "share_of_atoms": 0.629, "formation_energy_eV_per_atom": -0.187, "structure_is_by_analogy": true}, {"formula": "Mg2Ga5", "space_group": "I4/mmm", "share_of_atoms": 0.2, "formation_energy_eV_per_atom": -0.137, "structure_is_from": "the Materials Project"}, {"formula": "CuGa2", "space_group": "Fm-3m", "share_of_atoms": 0.171, "formation_energy_eV_per_atom": -0.099, "structure_is_by_analogy": true}], "energy_above_that_mixture_meV_per_atom": 31}, "notes_on_the_results": {"notes": ["DFT reaches this structure both by itself and after a learned potential has taken the relaxation's first steps. No distortion of lower symmetry was looked for, except any that an order of spins or orbitals brings, so the crystal may be unstable against one.", "The CuGa₂ in the mixture lies 21 meV per atom below a measured form, which is in space group P4/mmm (COD 1524302).", "The relaxed crystal is itself among the listed phases, one from Alexandria.", "No moments survive from a start with parallel spins."]}, "run_times": {"relaxation_and_ground_state": ["The learned potential PET-MAD, first guess at the structure, which DFT may not use (14 atoms): 12 s on 4 vCPUs (Intel Xeon).", "r²SCAN single point, 5 runs (14 atoms): from 15 s (40 k-points, spin-polarised) to 2.2 min (375 k-points) on 4 vCPUs, summing to 3.6 min.", "r²SCAN relaxation, 4 runs (14 atoms): from 24 s (72 k-points, 7 steps) to 55 s (375 k-points, 6 steps) on 4 vCPUs, summing to 2.4 min.", "r²SCAN single point with band energies (14 atoms, 192 k-points, bands at 204 k-points): 43 s on 4 vCPUs (Intel Xeon 6975P-C).", "Together these used 28 vCPU-minutes."]}}